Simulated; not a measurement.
{"formula": "CoGaIO6", "space_group": "P-31c", "property": "orbital make-up of the electronic states", "method": {"name": "r²SCAN, with Löwdin's projections of the states", "program": "our DFT code", "known_error": "In our tests on 61 crystals, our DFT code and VASP agreed within 0.05 eV on a centre and 1 point on a share nine times in ten, but another choice of orbitals often changes a share by 10 to 60% of itself, and typically moves a centre by 0.1 eV, or by 0.3 for an early metal's d and 0.7 for a metal's p."}, "notes": ["Our DFT code projects the states on free atoms' orbitals, made orthogonal by Löwdin's method, and our own script averages over energy, so counts and shares are approximate.", "A shell's centre is the mean energy of the middle 80% of its filled states, over all its element's atoms, and its marks are the means around their 10% and 90% points. Its count includes its share of the bonds, so a formally empty shell has one too.", "What a shell has below the lowest energy that is counted, as in the 2s bands of N, O and F, is left out, so its count can be short.", "Energies are from the valence-band top, and states are counted down to −12 eV, or −17 for Ga 4s. A shell may have gaps between its marks, so its centre is a mean and needn't be a level. Weight in a distant band can pull a mark far out, and the centre too.", "The shares of the highest filled and the lowest empty state are means over any states that are degenerate with them. Those within 0.3 eV can differ, since a flatter band nearby can outweigh that state.", "These states are calculated without spin–orbit coupling, which would split I 5p.", "The remaining notes are on the crystal's structure and ground state.", "r²SCAN can choose the wrong magnetic order, or give one to a crystal that really has none."], "caution": "Some of these results are doubtful; see the notes after them.", "structure": {"cell": {"a": 5.022, "c": 8.902}, "sites": [["Co", "2b", 0, 0, 0], ["Ga", "2c", "1/3", "2/3", 0.25], ["I", "2d", "2/3", "1/3", 0.25], ["O", "12i", 0.0127, 0.3596, 0.6328]], "relaxed_in": "r²SCAN", "starting_structure": "a calculated one from the Alexandria database"}, "values": {"filled_shells": {"Co 3d": {"electrons_per_atom": 7.2, "centre_eV": -1.91, "lower_mark_eV": -4.6, "upper_mark_eV": -0.1}, "Ga 4s": {"electrons_per_atom": 0.5, "centre_eV": -7.34, "lower_mark_eV": -10.4, "upper_mark_eV": -6.0}, "Ga 4p": {"electrons_per_atom": 0.7, "centre_eV": -5.32, "lower_mark_eV": -7.8, "upper_mark_eV": -3.2}, "I 5p": {"electrons_per_atom": 1.5, "centre_eV": -7.57, "lower_mark_eV": -8.0, "upper_mark_eV": -5.4}, "O 2p": {"electrons_per_atom": 4.9, "centre_eV": -3.91, "lower_mark_eV": -7.5, "upper_mark_eV": -1.7}}, "shares_within_0.3_eV_of_the_valence_band_top_percent": {"Co 3d": 88, "O 2p": 10, "the rest": 1}, "shares_within_0.3_eV_of_the_conduction_band_bottom_percent": {"O 2p": 36, "Co 3d": 8, "Ga 4s": 6, "the rest": 49}, "shares_of_the_highest_filled_state_percent": {"Co 3d": 86, "O 2p": 13, "the rest": 1}, "shares_of_the_lowest_empty_state_percent": {"O 2p": 33, "Ga 4s": 8, "Co 3d": 4, "the rest": 55}}, "ground_state": {"method": "r²SCAN", "program": "our DFT code", "energy_above_hull_meV_per_atom": 86, "magnetic_order": "antiferromagnetic"}, "notes_on_the_results": {"notes": ["The rest of the states lies in shells that aren't named, such as most elements' outer s, or in no orbital, as between the atoms. At the conduction-band bottom it is so large that the named shells are a poor description. Most metals' empty p shells aren't projected on, so their neighbours' counts and shares take in part of that weight.", "The remaining notes are on the crystal's structure and ground state.", "Without a U, the gap in r²SCAN of a compound with moments on an open d shell can be several times too narrow."]}, "run_times": {"this_property": ["Our DFT code, r²SCAN single point with density of states (18 atoms, 108 k-points, 1,183-point k-mesh for the density of states, spin-polarised): 79 s on 16 vCPUs (Intel Xeon)."]}}